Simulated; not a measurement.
{"formula": "C17H22N2O2", "space_group": "P1", "property": "electric field gradients and quadrupole couplings", "method": {"name": "r²SCAN+rVV10", "program": "dft", "known_error": "In our tests on 74 crystals, 83 quadrupole couplings of various elements lay typically 10% from the measured ones, and within 25% four times in five, though small ones can be far off."}, "notes": ["The gradients are for atoms at rest. Vzz is the tensor's principal value of largest size. A coupling is the size of eQVzz/h, for the isotope's tabulated quadrupole moment Q (Stone, IAEA, INDC(NDS)-0833, 2021). A site's number counts its element's sites in the structure's order.", "Our tests had no ²H, and no ¹⁴N in a molecule. Where water or a CH₃, NH₃ or NH₄ group turns, a measured coupling is an average, and can be far smaller.", "The remaining notes are on the crystal's structure and ground state.", "In a crystal of molecules, the gap in r²SCAN+rVV10 was typically 35 to 45% narrower than by G₀W₀ in our tests."], "values": {"sites": {"C1": {"Vzz_1e21_V_per_m2": 0.66, "asymmetry": 0.45}, "C2": {"Vzz_1e21_V_per_m2": 2.72, "asymmetry": 0.19}, "C3": {"Vzz_1e21_V_per_m2": 2.81, "asymmetry": 0.07}, "C4": {"Vzz_1e21_V_per_m2": 2.88, "asymmetry": 0.32}, "C5": {"Vzz_1e21_V_per_m2": 2.92, "asymmetry": 0.11}, "C6": {"Vzz_1e21_V_per_m2": 2.98, "asymmetry": 0.31}, "C7": {"Vzz_1e21_V_per_m2": 2.68, "asymmetry": 0.19}, "C8": {"Vzz_1e21_V_per_m2": 2.91, "asymmetry": 0.07}, "C9": {"Vzz_1e21_V_per_m2": 2.56, "asymmetry": 0.49}, "C10": {"Vzz_1e21_V_per_m2": 2.72, "asymmetry": 0.2}, "C11": {"Vzz_1e21_V_per_m2": 2.99, "asymmetry": 0.07}, "C12": {"Vzz_1e21_V_per_m2": 0.65, "asymmetry": 0.44}, "C13": {"Vzz_1e21_V_per_m2": 2.5, "asymmetry": 0.53}, "C14": {"Vzz_1e21_V_per_m2": 2.8, "asymmetry": 0.35}, "C15": {"Vzz_1e21_V_per_m2": 3.34, "asymmetry": 0.33}, "C16": {"Vzz_1e21_V_per_m2": 2.78, "asymmetry": 0.18}, "C17": {"Vzz_1e21_V_per_m2": 2.57, "asymmetry": 0.29}, "H1": {"Vzz_1e21_V_per_m2": 2.76, "asymmetry": 0.03, "isotope": "2H", "quadrupole_coupling_size_MHz": 0.191, "highest_NQR_line_MHz": 0.144}, "H2": {"Vzz_1e21_V_per_m2": 2.83, "asymmetry": 0.04, "isotope": "2H", "quadrupole_coupling_size_MHz": 0.195, "highest_NQR_line_MHz": 0.149}, "H3": {"Vzz_1e21_V_per_m2": 2.88, "asymmetry": 0.06, "isotope": "2H", "quadrupole_coupling_size_MHz": 0.199, "highest_NQR_line_MHz": 0.152}, "H4": {"Vzz_1e21_V_per_m2": 2.87, "asymmetry": 0.05, "isotope": "2H", "quadrupole_coupling_size_MHz": 0.198, "highest_NQR_line_MHz": 0.151}, "H5": {"Vzz_1e21_V_per_m2": 2.84, "asymmetry": 0.07, "isotope": "2H", "quadrupole_coupling_size_MHz": 0.196, "highest_NQR_line_MHz": 0.151}, "H6": {"Vzz_1e21_V_per_m2": 2.79, "asymmetry": 0.06, "isotope": "2H", "quadrupole_coupling_size_MHz": 0.193, "highest_NQR_line_MHz": 0.148}, "H7": {"Vzz_1e21_V_per_m2": 2.64, "asymmetry": 0.06, "isotope": "2H", "quadrupole_coupling_size_MHz": 0.183, "highest_NQR_line_MHz": 0.14}, "H8": {"Vzz_1e21_V_per_m2": 2.74, "asymmetry": 0.02, "isotope": "2H", "quadrupole_coupling_size_MHz": 0.189, "highest_NQR_line_MHz": 0.143}, "H9": {"Vzz_1e21_V_per_m2": 2.86, "asymmetry": 0.07, "isotope": "2H", "quadrupole_coupling_size_MHz": 0.198, "highest_NQR_line_MHz": 0.152}, "H10": {"Vzz_1e21_V_per_m2": 3.43, "asymmetry": 0.2, "isotope": "2H", "quadrupole_coupling_size_MHz": 0.237, "highest_NQR_line_MHz": 0.189}, "H11": {"Vzz_1e21_V_per_m2": 2.67, "asymmetry": 0.06, "isotope": "2H", "quadrupole_coupling_size_MHz": 0.185, "highest_NQR_line_MHz": 0.141}, "H12": {"Vzz_1e21_V_per_m2": 2.74, "asymmetry": 0.09, "isotope": "2H", "quadrupole_coupling_size_MHz": 0.189, "highest_NQR_line_MHz": 0.146}, "H13": {"Vzz_1e21_V_per_m2": 2.81, "asymmetry": 0.04, "isotope": "2H", "quadrupole_coupling_size_MHz": 0.194, "highest_NQR_line_MHz": 0.148}, "H14": {"Vzz_1e21_V_per_m2": 2.82, "asymmetry": 0.04, "isotope": "2H", "quadrupole_coupling_size_MHz": 0.195, "highest_NQR_line_MHz": 0.148}, "H15": {"Vzz_1e21_V_per_m2": 2.23, "asymmetry": 0.02, "isotope": "2H", "quadrupole_coupling_size_MHz": 0.154, "highest_NQR_line_MHz": 0.116}, "H16": {"Vzz_1e21_V_per_m2": 2.86, "asymmetry": 0.07, "isotope": "2H", "quadrupole_coupling_size_MHz": 0.198, "highest_NQR_line_MHz": 0.152}, "H17": {"Vzz_1e21_V_per_m2": 2.67, "asymmetry": 0.08, "isotope": "2H", "quadrupole_coupling_size_MHz": 0.185, "highest_NQR_line_MHz": 0.142}, "H18": {"Vzz_1e21_V_per_m2": 2.76, "asymmetry": 0.03, "isotope": "2H", "quadrupole_coupling_size_MHz": 0.191, "highest_NQR_line_MHz": 0.145}, "H19": {"Vzz_1e21_V_per_m2": 2.42, "asymmetry": 0.03, "isotope": "2H", "quadrupole_coupling_size_MHz": 0.167, "highest_NQR_line_MHz": 0.127}, "H20": {"Vzz_1e21_V_per_m2": 2.87, "asymmetry": 0.06, "isotope": "2H", "quadrupole_coupling_size_MHz": 0.198, "highest_NQR_line_MHz": 0.152}, "H21": {"Vzz_1e21_V_per_m2": 2.14, "asymmetry": 0.03, "isotope": "2H", "quadrupole_coupling_size_MHz": 0.148, "highest_NQR_line_MHz": 0.112}, "H22": {"Vzz_1e21_V_per_m2": 2.67, "asymmetry": 0.07, "isotope": "2H", "quadrupole_coupling_size_MHz": 0.184, "highest_NQR_line_MHz": 0.142}, "O1": {"Vzz_1e21_V_per_m2": 11.7, "asymmetry": 0.8, "isotope": "17O", "quadrupole_coupling_size_MHz": 7.27, "highest_NQR_line_MHz": 1.99}, "O2": {"Vzz_1e21_V_per_m2": -12.8, "asymmetry": 0.76, "isotope": "17O", "quadrupole_coupling_size_MHz": 7.94, "highest_NQR_line_MHz": 2.18}, "N1": {"Vzz_1e21_V_per_m2": -8.92, "asymmetry": 0.27, "Vzz_axis": "at 77° to the line to its nearest atom, an H", "isotope": "14N", "quadrupole_coupling_size_MHz": 4.41, "highest_NQR_line_MHz": 3.6}, "N2": {"Vzz_1e21_V_per_m2": 3.01, "asymmetry": 0.22, "Vzz_axis": "towards a neighbouring C", "isotope": "14N", "quadrupole_coupling_size_MHz": 1.49, "highest_NQR_line_MHz": 1.2}}}, "structure": {"cell": {"a": 4.748, "b": 5.764, "c": 13.151, "alpha": 84.87, "beta": 84.95, "gamma": 82.47}, "sites": [["C", "1a", 0, 0, 0], ["C", "1a", 0.0586, 0.6552, 0.4002], ["C", "1a", 0.1387, 0.2751, 0.3359], ["C", "1a", 0.1982, 0.4266, 0.4059], ["C", "1a", 0.2439, 0.0154, 0.5846], ["C", "1a", 0.2024, 0.1494, 0.94], ["C", "1a", 0.2728, 0.3503, 0.9791], ["C", "1a", 0.3243, 0.0944, 0.8434], ["C", "1a", 0.4139, 0.3566, 0.484], ["C", "1a", 0.4609, 0.4882, 0.9237], ["C", "1a", 0.5182, 0.2295, 0.7886], ["C", "1a", 0.5956, 0.6608, 0.1783], ["C", "1a", 0.5901, 0.4279, 0.8285], ["C", "1a", 0.8065, 0.5809, 0.2565], ["C", "1a", 0.8112, 0.5725, 0.7774], ["C", "1a", 0.866, 0.7311, 0.3269], ["C", "1a", 0.9459, 0.3514, 0.2626], ["H", "1a", 0.084, 0.924, 0.0722], ["H", "1a", -0.0382, 0.8556, 0.9569], ["H", "1a", 0.1028, 0.7761, 0.4537], ["H", "1a", 0.2432, 0.0959, 0.3394], ["H", "1a", 0.1789, 0.4, 0.0536], ["H", "1a", 0.2675, 0.9439, 0.8092], ["H", "1a", 0.3605, 0.4687, 0.5475], ["H", "1a", 0.3922, 0.5937, 0.2008], ["H", "1a", 0.5089, 0.6458, 0.9544], ["H", "1a", 0.6525, 0.0451, 0.5328], ["H", "1a", 0.6231, 0.3946, 0.4501], ["H", "1a", 0.6156, 0.1758, 0.7152], ["H", "1a", 0.5546, 0.8521, 0.1691], ["H", "1a", 0.6731, 0.5968, 0.104], ["H", "1a", 0.6514, 0.6634, 0.6358], ["H", "1a", 0.7582, 0.9093, 0.3254], ["H", "1a", 0.7618, 0.7541, 0.797], ["H", "1a", 0.7948, 0.1028, 1.0189], ["H", "1a", 0.8949, 0.4132, 0.6371], ["H", "1a", 0.9018, 0.2301, 0.209], ["H", "1a", 1.0099, 0.6775, 0.6409], ["H", "1a", 1.0202, 0.506, 0.804], ["O", "1a", 0.3129, 0.8109, 0.6286], ["O", "1a", 0.9968, 0.1264, 0.5948], ["N", "1a", 0.4487, 0.1101, 0.52], ["N", "1a", 0.8408, 0.5789, 0.664]], "relaxed_in": "r²SCAN+rVV10", "starting_structure": "a measured one from the Crystallography Open Database"}, "ground_state": {"method": "r²SCAN+rVV10", "program": "dft", "energy_above_hull_meV_per_atom": 105, "magnetic_order": "none"}, "notes_on_the_results": {"notes": ["By Löwdin's projections, N1's p orbital along the axis of Vzz holds 1.67 electrons, and the two across it 1.22 each on average; N2's p orbital along the axis of Vzz holds 1.26 electrons, and the two across it 1.42 each on average. These counts move charge from anions to cations, so they compare only between sites with like neighbours, and to about 0.03 electron. In our tests such counts followed large changes of a gradient, but not always those of about 10%.", "The remaining notes are on the crystal's structure and ground state.", "Its volume ends 6% smaller than in the measured structure from which it began. The calculation leaves out thermal and zero-point expansion."]}, "run_times": {"this_property": ["r²SCAN+rVV10 single point with electric field gradients (43 atoms, 120 k-points): 23 s on 16 vCPUs (AMD EPYC).", "r²SCAN+rVV10 single point (43 atoms, 120 k-points): 28 s on 16 vCPUs (AMD EPYC).", "Together these used 14 vCPU-minutes."]}}